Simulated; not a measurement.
{"formula": "Cu2MgSnTe4", "space_group": "I-42m", "property": "dielectric response", "method": {"name": "r²SCAN perturbation theory for the field, and r²SCAN+rVV10 finite displacements for the vibrations, at 0 K", "program": "dft"}, "notes": ["In our tests on crystals that have gaps under 1.5 eV and no Pb or Bi, the electronic permittivity was up to 40% off.", "Our six compounds of Cu had electronic permittivities 15 to 38% too high.", "The indices and the reflectance, at normal incidence, hold well below the gap and above the vibrations, and the polarisability is by Clausius and Mossotti's relation. A single permittivity is a mean over directions, and the single index and the reflectance follow from the mean electronic permittivity. The principal indices are listed lowest first, and the birefringence is their spread.", "Tensors have x along a and y in the plane of a and b, and a Born tensor is that of the atom at its site's listed position, with a row for each direction of the field.", "The listed frequencies are harmonic, at Γ and transverse, with each degenerate set given once. Stability away from Γ wasn't calculated.", "The static permittivity is for a cell that keeps its shape, so it leaves out any part from a piezoelectric strain.", "The remaining notes are on the crystal's structure and ground state.", "The ground state's two gaps alone don't show whether spin–orbit coupling has inverted the bands.", "r²SCAN+rVV10 puts Cu's and Ag's filled d levels too high, so such a compound's gap is typically 0.6 to 1.1 eV too narrow, and can close.", "With spin–orbit coupling a gap in r²SCAN+rVV10 is usually too narrow, unless the bands are inverted, so it needn't be nearer the real one than the gap without."], "caution": "Some of these results are doubtful; see the notes after them.", "structure": {"cell": {"a": 6.197, "c": 12.299}, "sites": [["Cu", "4d", 0, 0.5, 0.25], ["Mg", "2a", 0, 0, 0], ["Sn", "2b", 0, 0, 0.5], ["Te", "8i", 0.2497, 0.2497, 0.1405]], "relaxed_in": "r²SCAN+rVV10", "starting_structure": "a calculated one from the Open Quantum Materials Database"}, "values": {"static_permittivity": 13.5, "electronic_permittivity": 11.8, "ionic_permittivity": 1.71, "refractive_index": 3.43, "principal_refractive_indices": [3.338, 3.338, 3.612], "birefringence": 0.274, "reflectance_below_the_gap": 0.301, "electronic_polarisability_Å3_per_formula_unit": 44.1, "static_permittivity_tensor": [[13.1, 0, 0], [0, 13.1, 0], [0, 0, 14.4]], "electronic_permittivity_tensor": [[11.1, 0, 0], [0, 11.1, 0], [0, 0, 13.0]], "born_charges_e": [{"site": "Cu", "mean": 0.81, "tensor": [[0.94, 0.36, 0], [-0.36, 0.94, 0], [0, 0, 0.54]]}, {"site": "Mg", "mean": 2.03, "tensor": [[2.17, 0, 0], [0, 2.17, 0], [0, 0, 1.73]]}, {"site": "Sn", "mean": 2.58, "tensor": [[2.31, 0, 0], [0, 2.31, 0], [0, 0, 3.11]]}, {"site": "Te", "mean": -1.56, "tensor": [[-1.59, -0.47, -0.44], [-0.47, -1.59, -0.44], [-0.03, -0.03, -1.48]]}], "infrared_active_frequencies_cm-1": [46, 71, 73, 139, 150, 168, 178, 188, 238, 275], "permittivity_that_each_adds": [0.05, 0.06, 0.06, 0.06, 0.1, 0.23, 0.24, 0.16, 0.59, 0.17], "other_optical_frequencies_cm-1": [60, 124, 131, 137, 163], "highest_polar_longitudinal_frequency_cm-1": 281}, "ground_state": {"method": "r²SCAN+rVV10", "program": "dft", "energy_above_hull_meV_per_atom": 28, "magnetic_order": "none"}, "notes_on_the_results": {"notes": ["The least direct gap is only 0.40 eV in r²SCAN, whose gaps are usually too narrow, so the electronic permittivity and the figures that follow from it may be too large. In our tests r²SCAN's ε∞ was 7% above measurement in GaAs, but 29% in Cu₂O, whose band edge has d states.", "Of the 1.71 that the ions add to the mean permittivity, 0.59 comes from the vibration at 238 cm⁻¹ (kinetic energy 87% Mg and 13% Te), 0.24 from that at 178 cm⁻¹ (51% Sn and 48% Te) and 0.23 from that at 168 cm⁻¹ (61% Cu and 38% Te). The polar vibrations' mean frequency, weighted by what each adds and taken over inverse squares, is 163 cm⁻¹. That leaves out those under 71 cm⁻¹, which together add only 0.05.", "The lowest optical vibration's kinetic energy is 60% Te, 22% Cu and 13% Sn, and the highest one's 86% Mg and 13% Te.", "Spin–orbit coupling may invert the bands, and these values, which leave it out, could then be far off."], "on_the_method": {"known_error": "In our tests against measurements, in r²SCAN, electronic permittivities over 5, in transition metals' compounds, were typically 16% too high (12 crystals), and static ones under 20 in those compounds were 13% off (10, mostly measured at room temperature)."}}, "run_times": {"this_property": ["r²SCAN+rVV10 finite-difference Γ-point phonons with their ground state (8 atoms, 144 k-points): 61 s on 16 vCPUs (AMD EPYC).", "r²SCAN DFPT permittivity and Born charges with their ground state (8 atoms, 144 k-points, 10×10×10 k-mesh for the density and further k-points of its own for the field's response): 90 s on 16 vCPUs (AMD EPYC).", "Together these used 40 vCPU-minutes."]}}